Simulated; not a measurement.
{"series": "SiH3N(C(CH3)(NCH3))(CH3)* → Me-amd* + SiH3* (Me-amd is N,N'-dimethylacetamidinate, C4H9N2), on the clean faces of conductors", "what_changes": "the face", "about": "These values are gathered from the members' own records, and the series may have further members that aren't given here. A pair of members is compared in the methods that have both. The methods disagree on it if two put it in opposite orders, each by more than any stated margin, and it's otherwise too close to tell if one is within that margin. Signs are counted likewise. A percentage is null where the mean size is within the margin. Agreement between methods doesn't show that they're right.", "quantities": [{"quantity": "the reaction's energy, in eV", "methods_and_checks": ["Plane-wave PAW DFT. rev-vdW-DF2 made the structures and vibrations, from starts that learned potentials proposed, and r²SCAN+rVV10, optB88-vdW and RPBE are single points on those structures. optB88-vdW is close kin to rev-vdW-DF2, so their agreement shows little, and RPBE has no dispersion, so it binds large fragments too weakly. A star marks what is adsorbed. Each fragment is alone in its cell on a clean face, where a film that grows is crowded and rough. Energies are electronic, with no zero-point energy unless they say so. Against 9 binding energies of H, O and small molecules on Ru, Rh and Ir, derived from measurements, the mean absolute error was 0.33 eV (29% of the mean size) in rev-vdW-DF2, 0.49 (43%) in r²SCAN+rVV10, 0.33 (29%) in optB88-vdW and 0.29 (25%) in RPBE. In rev-vdW-DF2, all of them were too strong. RPBE's error is mostly that of NH₃ and two alkanes, which it binds too weakly or not at all. In rev-vdW-DF2, 7 differences between them of over 0.2 eV (0.61 on average) were 25% off, and 100% had the right sign. So rev-vdW-DF2 missed our pass mark (0.2 eV and 25%, with differences under 50% off and 85% right in sign). Trends between faces are barely tested. No measured case had a halogen, a precursor or a large ligand, or was on Mo or a compound."], "members": [{"member": "CoSi(100)", "rev-vdW-DF2": -0.35, "r²SCAN+rVV10": -0.46, "optB88-vdW": -0.29, "RPBE": -0.54}, {"member": "CoSi₂(110)", "note": "SiH3N(C(CH3)(NCH3))(CH3)* is taken as it lands from the gas, with no full bond from its Si to the slab. A form with one may be much lower, and may be the one in which it lands on another face.", "rev-vdW-DF2": -1.59, "r²SCAN+rVV10": -1.79, "optB88-vdW": -1.51, "RPBE": -1.79}, {"member": "CoSi₂(111)", "note": "SiH3N(C(CH3)(NCH3))(CH3)* is taken as it lands from the gas, with no full bond from its Si to the slab. A form with one may be much lower, and may be the one in which it lands on another face.", "rev-vdW-DF2": -1.04, "r²SCAN+rVV10": -1.31, "optB88-vdW": -0.89, "RPBE": -1.04}, {"member": "CsCl-type RuSi(110)", "rev-vdW-DF2": -0.19, "r²SCAN+rVV10": -0.2, "optB88-vdW": -0.12, "RPBE": -0.11}, {"member": "Cu(111)", "rev-vdW-DF2": -0.13, "r²SCAN+rVV10": -0.13, "optB88-vdW": -0.19, "RPBE": -0.35}, {"member": "IrSi(011)", "note": "SiH3N(C(CH3)(NCH3))(CH3)* is taken as it lands from the gas, with no full bond from its Si to the slab. A form with one may be much lower, and may be the one in which it lands on another face.", "rev-vdW-DF2": -1.51, "r²SCAN+rVV10": -1.79, "optB88-vdW": -1.31, "RPBE": -1.67}, {"member": "MnP-type RhSi(011)", "note": "SiH3N(C(CH3)(NCH3))(CH3)* is taken as it lands from the gas, with no full bond from its Si to the slab. A form with one may be much lower, and may be the one in which it lands on another face. ", "rev-vdW-DF2": -1.13, "r²SCAN+rVV10": -1.23, "optB88-vdW": -1.02, "RPBE": -1.32}, {"member": "NiSi(010)", "note": "SiH3* has a pose 0.10 eV lower in rev-vdW-DF2 that counts as broken, though its Si–H distance is only 2.08 Å, so its energy depends on where a bond is taken to end.", "rev-vdW-DF2": -0.85, "r²SCAN+rVV10": -0.96, "optB88-vdW": -0.92, "RPBE": -0.92}, {"member": "NiSi(111)", "rev-vdW-DF2": -0.4, "r²SCAN+rVV10": -0.41, "optB88-vdW": -0.51, "RPBE": -0.95}, {"member": "NiSi₂(111)", "note": "SiH3N(C(CH3)(NCH3))(CH3)* is taken as it lands from the gas, with no full bond from its Si to the slab. A form with one may be much lower, and may be the one in which it lands on another face.", "rev-vdW-DF2": -0.78, "r²SCAN+rVV10": -0.94, "optB88-vdW": -0.78, "RPBE": -0.99}, {"member": "Ru(10-15)", "rev-vdW-DF2": -0.08, "r²SCAN+rVV10": -0.14, "optB88-vdW": -0.26, "RPBE": -0.63}, {"member": "ScSi(010)", "rev-vdW-DF2": -0.88, "r²SCAN+rVV10": -0.91, "optB88-vdW": -0.95, "RPBE": -1.29}, {"member": "δ-Ni₂Si(100)", "rev-vdW-DF2": -0.4, "r²SCAN+rVV10": -0.54, "optB88-vdW": -0.28, "RPBE": -0.24}]}, {"quantity": "the barrier, as the rise from the reactants to the highest of them, the top and the products, in eV"}]}